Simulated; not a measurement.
{"formula": "AlF3", "space_group": "P4/nmm", "property": "point defect", "of": {"defect": "interstitial H"}, "method": {"name": "HSE06 supercell at one k-point, with the atoms held where r²SCAN left them after a search in PBEsol, and corrected for its size", "program": "VASP 6.6.1, with our DFT code for the band gap and the permittivities, and pydefect 0.10.1 for the correction", "known_error": "Hydrogen's levels were 0.09 eV from measured ones on average in eight semiconductors, though in wide gaps it came out deep where a shallow state is also seen."}, "notes": ["Charges from +1 to −1 were calculated, in a supercell of 128 atoms whose images lie 12.5 Å apart. There, at one mean-value k-point, away from Γ, VASP relaxed twelve defect structures with PBEsol, and then, with r²SCAN, the best at each charge that the defect held. A relaxation stops, often at its first step in the second functional, once it is predicted to gain under 4 meV more in the first or 8 meV in the second, and that gain is counted. One that runs out of steps may have up to 50 meV left. The size correction (after Kumagai and Oba) uses a static permittivity of 4.4 to 4.8 by axis.", "Only its likeliest places were calculated, so a lower one may have been missed. Only the nearest neighbours are listed, so longer bonds may be left out.", "The remaining notes are on the crystal's structure and ground state.", "A real form can lie above another if it is made at high pressure or temperature. DFT can also misrank two forms, as r²SCAN puts rutile above anatase, and hcp Co above bcc.", "The gap of a halide in r²SCAN is typically 25 to 35% too narrow, by our tests."], "caution": "Some of these results are doubtful; see the notes after them.", "structure": {"origin_choice": 2, "cell": {"a": 10.2, "c": 7.188}, "sites": [["Al", "2c", 0.25, 0.25, 0.0907], ["Al", "2c", 0.25, 0.25, 0.5876], ["Al", "4d", 0, 0, 0], ["Al", "8i", 0.25, 0.5864, 0.6715], ["F", "2c", 0.25, 0.25, 0.3378], ["F", "2c", 0.25, 0.25, 0.8412], ["F", "4f", 0.75, 0.25, 0.2448], ["F", "8h", 0.1267, 0.8733, 0.5], ["F", "8i", 0.25, 0.0764, 0.5887], ["F", "8j", 0.1212, 0.1212, 0.0909], ["F", "16k", 0.0516, 0.6225, 0.1629]], "relaxed_in": "r²SCAN", "starting_structure": "a measured one from the Crystallography Open Database"}, "values": {"host_band_gap_eV": 10.03, "stable_charges": [1, -1], "transition_levels": [{"charges": "+1/-1", "above_valence_band_eV": 6.88, "below_conduction_band_eV": 3.15}]}, "ground_state": {"method": "r²SCAN", "program": "our DFT code", "energy_above_hull_meV_per_atom": 23, "magnetic_order": "none"}, "notes_on_the_results": {"notes": ["VASP then ran HSE06 on three of the defect's structures and on the perfect cell, with the atoms held. Those are the states that were stable in r²SCAN or might become so, and the hybrid hasn't tested any other charge. The valence-band top is the perfect cell's highest level, moved by r²SCAN's step from its k-point to the true top, and the gap of 10.0 eV is HSE06's by our DFT code.", "As the Fermi level rises through the gap, the defect's charge goes from +1 to −1. (+1/−1) lies 6.88 eV above the valence-band top and 3.15 eV below the conduction-band bottom. It takes more than one electron at once (negative U), and there the charge 0 lies 0.40 eV higher.", "Counting from the valence-band top, the study from r²SCAN's energies, in the same gap, has (+1/−1) at 6.81 eV.", "At a charge of +1, it has 2 F at 1.12 to 1.21 Å. At a charge of −1, it has 2 Al at 1.69 to 1.75 Å, and one F atom has moved 0.9 Å away from it.", "HSE06 often makes so wide a gap too narrow, by a few tenths of an eV or, in the widest, by over 2 eV, so levels may lie further from one edge or both than is given, and one just inside the true gap may be missed.", "The remaining notes are on the crystal's structure and ground state.", "The crystal lies 23 meV per atom above another structure of this formula, a measured one (COD 1000467) in space group R-3c."]}, "run_times": {"this_property": ["Our DFT code, r²SCAN single point (64 atoms, 16 k-points): 34 s on 4 vCPUs (AMD EPYC).", "Our DFT code, HSE06 single point (64 atoms, 8 k-points): 1.8 min on 32 vCPUs (AMD EPYC).", "Our DFT code, r²SCAN single point with band energies (64 atoms, 36 k-points, bands at 4 k-points): 17 s on 16 vCPUs (AMD EPYC).", "Our DFT code, r²SCAN DFPT Γ-point phonons, permittivity and Born charges with their ground state (64 atoms, 16 k-points, further k-points of its own for the field's response): 3.8 min on 16 vCPUs (AMD EPYC).", "pydefect, finite-size charge corrections, 14 runs: 2 to 3 s each on 4 vCPUs (AMD EPYC), summing to 33 s.", "Its runs, timed or not, include those on the perfect crystal, and the semilocal search for the defect's structures."]}}